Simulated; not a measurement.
{"material": "amorphous SiO₂/largely crystalline HfO₂ with an oxide layer of 50% Ac and 50% Tl, at 3.6×10¹⁴ cations/cm²", "family": "thinner and thicker dipole layers between amorphous silica and largely crystalline hafnia", "design": {"dopant": "Ac", "codopant": "Tl", "share": 50, "cations": 4}, "added_cations_1e14_per_cm2": {"Ac": 1.81, "Tl": 1.81}, "method": "Learned potentials made this structure. NEP89 quenched the two films, and PET-MAD relaxed them, and then, with every mass set to 25 u, melted the middle of the stack at 5000 K, held it at 3200 K for 4.5 ps, cooled it to 1400 K in 9 ps and then to 100 K, and relaxed it. r²SCAN at 500 eV (PAW, Γ point, dipole correction) then relaxed it for up to 12 steps, towards 0.12 eV/Å. Atoms tagged 0 stayed where the potentials put them, and those tagged 2 moved as one body. The undoped stacks' and crystalline oxides' values were calculated beforehand in the DFT code, with the same PAW files. A threshold shift is the vacuum step of a blank, which is the same stack with a layer of HfO₂, less this stack's. The blank's layer has as many cations as this one. What HSE06 adds to the blank is taken from a blank with eight. No cell was tested for whether bonds still join the silica to the hafnia.", "check_against_measurements": "At this dose the method failed its check. With La, Al and Y, mean shifts from the blank were 0.165 V off, where predicting no shift gives 0.166, though the three came out in the measured order. From the stack with no layer, which wasn't the check's zero, they were 0.05 V off. The measured values were interpolated or scaled from other doses, and the other elements and quantities are unchecked at this one. No measured shift was compared for Ac. No measured shift was compared for Tl.", "limits": "There is no silicon channel, gate metal or fixed charge, and the layer was put at the interface by hand. The potentials have no explicit long-range electrostatics. PET-MAD's energies favour large dipoles more than r²SCAN's do, so it probably exaggerates differences between layers. The slab's free faces can set its gap. The melt's height is fixed by an assumed volume for each oxide, which the added thickness mostly repeats.", "note": "This is one small glass. Its step scatters from glass to glass by 0.6 to 1.2 V, depending on the layer, so only the mean of many is a prediction. A state's shares are as the DFT code divides it among the atoms, and another division would give other shares.", "zero_of_the_shifts": "The blank only adds HfO₂ to HfO₂, which should shift nothing, yet its vacuum step lies 0.21 ± 0.05 V from that of the stack with no layer, for an unknown cause. So the zero of these shifts is unsure by about that much, and those from the blank were mostly more negative than the measured ones.", "threshold_shift_of_all_cells_V": {"mean": -0.551, "standard_error": 0.073, "cells": 127, "mean_from_the_stack_with_no_layer": -0.332}, "r2SCAN": {"vacuum_step_hafnia_less_silica_eV": -0.423, "slab_gap_eV": 4.014, "highest_filled_state_shares": {"O": 0.94, "Si": 0.0, "Hf": 0.05, "Tl": 0.0, "Ac": 0.01}, "lowest_empty_state_shares": {"O": 0.43, "Si": 0.02, "Hf": 0.18, "Tl": 0.33, "Ac": 0.04}, "threshold_shift_V": -1.087, "largest_force_left_eV_per_angstrom": 0.129, "dopants": {"Ac": {"effective_coordination_number": 5.17, "oxygen_bond_angstrom": 2.5, "share_of_its_oxygens_on_Si": 0.17, "share_of_its_oxygens_on_Hf": 1.0}, "Tl": {"effective_coordination_number": 5.76, "oxygen_bond_angstrom": 2.858, "share_of_its_oxygens_on_Si": 0.71, "share_of_its_oxygens_on_Hf": 0.79}}, "Si_O_Si_bridges": 41, "oxygens_on_one_Si": 14, "O_O_bonds": 0}, "structure_from_the_learned_potentials": {"cell_angstrom": [10.5, 10.5, 28.0], "elements": "O O O O O O Si O Si Si Si O O O O O Si Si Si O O O O O O Si Si Si O O O Si O O O O Si O O O O Si O O O O Si Si O O Si Si O O Si O O O O O Si Si Si Si O O O Si O O O Si O O Hf O O Hf O Hf O O O Hf O Hf O O O O Hf O Hf Hf Hf Hf O O O O O O Hf O O O Hf O Hf O O O O Hf O O Hf Hf O O O Hf O O Hf O Hf O O O Hf Hf O O O Hf Hf O O O O Hf O O Tl O O Tl Ac Ac O O", "tags": "10111001101101000101001001100010000101111001000010001111001111100101010121112212222122111221211121121122211112112222121221122112211122122111222111111111", "positions_angstrom": [[7.599, 2.527, 9.835], [5.072, 6.774, 6.428], [5.334, 6.584, 10.04], [7.436, 4.766, 11.145], [0.113, 8.515, 11.966], [7.881, 7.636, 6.091], [1.552, 8.604, 6.434], [5.653, 9.034, 10.442], [4.467, 5.33, 9.606], [4.148, 9.952, 6.266], [7.712, 0.069, 11.586], [3.287, 5.436, 10.76], [2.979, 3.093, 6.336], [3.859, 0.523, 10.291], [3.766, 5.393, 8.158], [9.77, 1.144, 8.523], [4.413, 2.364, 6.567], [4.572, 7.262, 15.895], [8.202, 1.289, 8.927], [5.402, 4.032, 9.597], [1.189, 4.68, 7.918], [5.832, 3.13, 6.259], [1.58, 0.13, 12.089], [2.469, 7.542, 7.298], [9.342, 5.638, 5.37], [0.034, 7.066, 12.736], [4.974, 10.259, 11.259], [9.357, 4.074, 5.817], [6.7, 7.83, 8.283], [0.802, 9.751, 7.297], [1.185, 6.584, 9.739], [0.252, 5.694, 8.778], [4.373, 0.968, 5.719], [9.897, 6.681, 7.778], [2.63, 5.498, 5.835], [7.845, 7.25, 10.434], [3.447, 0.871, 8.72], [8.904, 0.949, 12.247], [0.736, 9.785, 9.807], [0.84, 2.023, 14.412], [9.366, 6.124, 12.161], [7.42, 2.819, 6.539], [1.883, 1.278, 8.537], [3.105, 6.531, 16.156], [0.444, 3.66, 5.729], [4.423, 2.023, 8.156], [1.805, 4.212, 6.461], [0.62, 0.262, 8.537], [6.227, 0.827, 11.546], [3.784, 10.035, 7.859], [9.432, 7.019, 6.238], [6.34, 7.835, 6.705], [4.579, 10.028, 12.805], [9.598, 5.115, 9.76], [6.414, 7.739, 9.843], [1.447, 6.265, 12.391], [8.34, 2.939, 5.131], [7.462, 1.465, 7.472], [5.226, 6.616, 17.269], [2.579, 8.225, 11.074], [8.025, 4.717, 18.171], [8.565, 5.834, 10.799], [2.196, 6.623, 10.987], [3.541, 6.37, 6.884], [8.438, 3.956, 7.215], [7.999, 10.484, 9.938], [2.795, 9.296, 5.561], [6.557, 3.514, 10.631], [5.598, 9.187, 6.141], [7.39, 9.331, 12.588], [0.24, 7.899, 5.694], [1.335, 9.299, 11.206], [7.782, 3.038, 20.851], [10.111, 9.839, 17.233], [3.036, 6.512, 18.356], [5.683, 3.153, 11.928], [7.781, 10.039, 20.852], [3.943, 1.285, 21.348], [6.142, 1.821, 17.669], [1.278, 6.534, 22.443], [7.826, 1.287, 22.808], [10.31, 6.536, 21.049], [10.309, 3.035, 21.051], [5.0, 3.195, 18.671], [2.573, 4.784, 22.819], [1.278, 3.034, 22.444], [6.718, 8.733, 18.618], [9.654, 8.32, 19.312], [0.301, 1.241, 19.365], [7.825, 4.786, 22.806], [6.532, 3.033, 22.438], [6.424, 3.21, 14.654], [9.195, 4.785, 21.336], [0.081, 0.647, 13.272], [0.356, 1.005, 16.251], [7.29, 2.121, 16.052], [0.132, 1.284, 22.864], [10.209, 6.906, 16.71], [4.625, 8.909, 15.945], [5.386, 1.283, 22.869], [7.987, 6.338, 17.918], [1.588, 7.941, 18.588], [1.278, 10.033, 22.444], [0.131, 4.785, 22.865], [2.532, 6.538, 20.862], [0.863, 2.799, 17.043], [10.351, 6.528, 18.568], [8.148, 3.764, 16.891], [1.88, 2.241, 18.694], [10.308, 10.034, 21.052], [4.029, 4.929, 19.274], [1.978, 0.452, 17.657], [5.056, 10.034, 21.056], [6.532, 6.533, 22.437], [2.573, 1.287, 22.82], [5.385, 8.283, 22.869], [6.107, 9.154, 14.239], [9.196, 1.284, 21.336], [0.267, 9.914, 14.758], [2.53, 3.039, 20.861], [7.783, 6.538, 20.851], [6.314, 6.955, 18.978], [3.525, 3.217, 17.322], [2.573, 8.286, 22.818], [3.945, 8.284, 21.346], [6.138, 0.629, 14.871], [9.595, 8.466, 15.73], [5.385, 4.784, 22.869], [7.824, 8.286, 22.806], [8.99, 1.281, 15.657], [0.623, 9.719, 18.97], [5.315, 2.043, 13.524], [0.131, 8.283, 22.866], [5.056, 3.034, 21.056], [5.361, 7.11, 14.48], [6.532, 10.033, 22.438], [9.196, 8.284, 21.336], [9.333, 4.726, 19.168], [3.6, 2.81, 13.991], [4.214, 8.013, 19.241], [5.057, 6.533, 21.054], [3.943, 4.784, 21.348], [2.53, 10.04, 20.862], [1.466, 5.299, 18.25], [7.537, 5.593, 14.573], [6.567, 4.52, 18.867], [7.688, 8.641, 15.322], [2.358, 2.956, 11.85], [2.246, 4.13, 15.608], [4.933, 10.069, 18.051], [3.871, 1.545, 19.272], [10.283, 7.264, 14.26]]}, "structure_after_r2SCAN": {"cell_angstrom": [10.5, 10.5, 28.0], "elements": "O O O O O O Si O Si Si Si O O O O O Si Si Si O O O O O O Si Si Si O O O Si O O O O Si O O O O Si O O O O Si Si O O Si Si O O Si O O O O O Si Si Si Si O O O Si O O O Si O O Hf O O Hf O Hf O O O Hf O Hf O O O O Hf O Hf Hf Hf Hf O O O O O O Hf O O O Hf O Hf O O O O Hf O O Hf Hf O O O Hf O O Hf O Hf O O O Hf Hf O O O Hf Hf O O O O Hf O O Tl O O Tl Ac Ac O O", "tags": "10111001101101000101001001100010000101111001000010001111001111100101010121112212222122111221211121121122211112112222121221122112211122122111222111111111", "positions_angstrom": [[7.586, 2.509, 9.817], [5.072, 6.774, 6.428], [5.286, 6.614, 10.031], [7.436, 4.676, 11.188], [0.091, 8.435, 11.91], [7.881, 7.636, 6.091], [1.552, 8.604, 6.434], [5.693, 9.03, 10.446], [4.461, 5.328, 9.612], [4.148, 9.952, 6.266], [7.842, 0.0, 11.533], [3.284, 5.41, 10.755], [2.979, 3.093, 6.336], [3.934, 0.53, 10.274], [3.766, 5.393, 8.158], [9.77, 1.144, 8.523], [4.413, 2.364, 6.567], [4.924, 7.108, 15.826], [8.202, 1.289, 8.927], [5.44, 4.065, 9.555], [1.189, 4.68, 7.918], [5.832, 3.13, 6.259], [1.552, 0.076, 12.124], [2.469, 7.542, 7.298], [9.342, 5.638, 5.37], [0.025, 7.005, 12.698], [5.063, 10.286, 11.252], [9.357, 4.074, 5.817], [6.7, 7.83, 8.283], [0.802, 9.751, 7.297], [1.18, 6.56, 9.75], [0.252, 5.694, 8.778], [4.373, 0.968, 5.719], [9.897, 6.681, 7.778], [2.63, 5.498, 5.835], [7.823, 7.157, 10.416], [3.447, 0.871, 8.72], [9.024, 0.881, 12.184], [0.753, 9.781, 9.801], [1.17, 1.89, 14.4], [9.386, 6.028, 12.12], [7.42, 2.819, 6.539], [1.883, 1.278, 8.537], [3.468, 6.397, 16.133], [0.444, 3.66, 5.729], [4.423, 2.023, 8.156], [1.805, 4.212, 6.461], [0.62, 0.262, 8.537], [6.376, 0.784, 11.511], [3.784, 10.035, 7.859], [9.432, 7.019, 6.238], [6.34, 7.835, 6.705], [4.689, 10.149, 12.814], [9.575, 5.075, 9.708], [6.415, 7.717, 9.846], [1.457, 6.233, 12.397], [8.34, 2.939, 5.131], [7.462, 1.465, 7.472], [5.683, 6.41, 17.111], [2.573, 8.205, 11.074], [8.494, 4.464, 18.047], [8.548, 5.747, 10.785], [2.202, 6.6, 10.997], [3.541, 6.37, 6.884], [8.438, 3.956, 7.215], [8.044, 10.44, 9.874], [2.795, 9.296, 5.561], [6.523, 3.47, 10.624], [5.598, 9.187, 6.141], [7.527, 9.24, 12.505], [0.24, 7.899, 5.694], [1.315, 9.274, 11.216], [8.234, 2.822, 20.764], [10.378, 9.8, 17.242], [3.438, 6.344, 18.313], [5.587, 3.034, 11.849], [8.233, 9.823, 20.764], [4.395, 1.068, 21.261], [6.572, 1.697, 17.512], [1.73, 6.318, 22.356], [8.277, 1.07, 22.721], [10.762, 6.32, 20.962], [10.761, 2.819, 20.964], [5.411, 2.993, 18.56], [3.024, 4.568, 22.732], [1.73, 2.818, 22.356], [7.246, 8.393, 18.587], [10.062, 8.123, 19.224], [0.776, 1.033, 19.356], [8.277, 4.57, 22.719], [6.984, 2.817, 22.351], [6.868, 3.003, 14.447], [9.647, 4.569, 21.248], [0.094, 0.586, 13.422], [0.8, 0.815, 16.227], [7.702, 1.935, 15.851], [0.584, 1.068, 22.777], [10.7, 6.891, 16.644], [4.953, 8.749, 15.93], [5.838, 1.067, 22.782], [8.464, 6.082, 17.772], [2.002, 7.76, 18.584], [1.73, 9.817, 22.357], [0.583, 4.569, 22.778], [2.984, 6.321, 20.775], [1.18, 2.576, 17.075], [10.74, 6.347, 18.473], [8.635, 3.515, 16.757], [2.341, 2.023, 18.641], [10.76, 9.818, 20.965], [4.52, 4.777, 19.182], [2.351, 0.24, 17.549], [5.508, 9.818, 20.969], [6.984, 6.317, 22.35], [3.024, 1.071, 22.733], [5.837, 8.067, 22.782], [6.37, 9.039, 14.223], [9.647, 1.068, 21.249], [0.592, 9.705, 14.739], [2.982, 2.822, 20.773], [8.235, 6.322, 20.764], [6.714, 6.64, 18.882], [3.841, 3.047, 17.329], [3.025, 8.07, 22.73], [4.396, 8.068, 21.259], [6.411, 0.488, 14.861], [9.848, 8.395, 15.757], [5.837, 4.568, 22.782], [8.276, 8.069, 22.718], [9.383, 1.048, 15.318], [1.027, 9.526, 18.905], [5.514, 1.884, 13.509], [0.583, 8.067, 22.778], [5.508, 2.818, 20.969], [5.643, 7.012, 14.364], [6.984, 9.817, 22.351], [9.648, 8.068, 21.248], [9.776, 4.493, 19.073], [3.894, 2.706, 14.107], [4.693, 7.788, 19.147], [5.508, 6.317, 20.967], [4.395, 4.568, 21.26], [2.982, 9.824, 20.774], [1.872, 5.127, 18.131], [7.805, 5.485, 14.63], [7.025, 4.293, 18.728], [7.921, 8.613, 15.334], [2.603, 2.718, 11.947], [2.447, 4.048, 15.639], [5.556, 9.862, 18.022], [4.345, 1.312, 19.181], [10.201, 7.181, 14.21]]}, "run_times": ["melt and quench of 2 cells with the learned potential PET-MAD, 64 runs (152 atoms): 2,760 to 8,044 s each on 4 vCPUs (AMD EPYC).", "r²SCAN relaxation, 127 runs (152 atoms): 263 to 1,882 s each on 16 vCPUs (AMD EPYC, Intel Xeon).", "HSE06 single point, 4 runs (152 atoms): 665 to 1,235 s each on 16 vCPUs (AMD EPYC, Intel Xeon)."]}